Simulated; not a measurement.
{"formula": "FeGe", "space_group": "P2_13", "property": "sound speeds, the Debye temperature, and rough estimates of the thermal conductivity", "method": {"name": "Christoffel's equation for sound, starting from the crystal as relaxed in vdW-DF3-opt2", "program": "VASP 6.6.1", "in_general": "The elastic constants, from strained cells in the ground state's own method, give the speeds and the Debye temperature. Cahill's model gives the conductivity of a glass, and Slack's formula a rough one for the crystal, with no scattering calculated and the anharmonicity guessed from Poisson's ratio. In our test on 51 measured crystals, with r²SCAN's elastic constants, Slack's was typically off by a factor of 2.6, either way. The ground state's own program gives the stresses. Our own scripts fit the elastic constants to them, and apply the published formulas."}, "values": {"longitudinal_sound_speed_of_a_polycrystal_in_km/s": null, "shear_sound_speed_of_a_polycrystal_in_km/s": null, "Debye_mean_of_the_sound_speeds_in_km/s": null, "highest_sound_speed_in_any_direction_in_km/s": null, "lowest_sound_speed_in_any_direction_in_km/s": null, "acoustic_impedance_of_a_polycrystal_in_MRayl": null, "Debye_temperature_from_the_elastic_constants_in_K": null, "least_lattice_thermal_conductivity_at_300_K_by_Cahill's_model_in_W/(m_K)": null, "lattice_thermal_conductivity_at_300_K_by_Slack's_formula_in_W/(m_K)": null}, "structure": {"cell": {"a": 4.629}, "sites": [["Fe", "4a", 0.1145, 0.1145, 0.1145], ["Ge", "4a", 0.4083, 0.4083, 0.4083]], "relaxed_in": "vdW-DF3-opt2", "starting_structure": "a measured one from the Crystallography Open Database"}, "notes_on_the_results": {"notes": ["Sound, from the elastic constants by VASP's vdW-DF3-opt2: not settled, since a strained cell's calculation failed."]}, "run_times": {"this_calculation": ["The learned potential PET-OMat, finite-difference Hessian to precondition DFT's relaxation, 2 runs (8 atoms): 8 to 11 s each on 4 vCPUs (Intel Xeon).", "VASP, vdW-DF3-opt2 relaxation in a fixed cell for the elastic constants (8 atoms, 15×15×15 k-mesh, spin-polarised, 4 steps): 3.6 h on 16 vCPUs (AMD EPYC).", "VASP, vdW-DF3-opt2 relaxation in a fixed cell for the elastic constants, unfinished (8 atoms, 15×15×15 k-mesh, spin-polarised): 6.0 h on 16 vCPUs (Intel Xeon).", "Together these used 153 vCPU-hours."]}}